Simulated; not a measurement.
{"formula": "ZnBe2Se3", "space_group": "Cc", "property": "point defect", "of": {"defect": "Se on Zn's site"}, "method": {"name": "HSE06 supercell at one k-point, with the atoms held where r²SCAN left them after a search in PBEsol, and corrected for its size", "program": "VASP 6.6.1, with our DFT code for the band gap and the permittivities, and pydefect 0.10.1 for the correction", "known_error": "This sort of defect wasn't checked systematically, but donors' levels deeper than 0.1 eV were 0.3 eV from measured ones on average, and anion vacancies' 0.5 eV."}, "notes": ["Charges from +4 to −2 were calculated, in a supercell of 48 atoms whose images lie 9.9 Å apart. There, at one mean-value k-point, away from Γ, VASP relaxed 26 defect structures with PBEsol, and then, with r²SCAN, the best at each charge that the defect held. A relaxation stops, often at its first step in the second functional, once it is predicted to gain under 4 meV more in the first or 8 meV in the second, and that gain is counted. One that runs out of steps may have up to 50 meV left. The size correction (after Kumagai and Oba) uses a static permittivity of 8.2 to 8.3 by axis.", "Only the nearest neighbours are listed, so longer bonds may be left out.", "The remaining notes are on the crystal's structure and ground state.", "The gap in r²SCAN is typically 20 to 30% too narrow, by our tests."], "caution": "Some of these results are doubtful; see the notes after them.", "structure": {"cell": {"a": 6.517, "b": 11.322, "c": 6.505, "beta": 109.1}, "sites": [["Zn", "4a", 0, 0.0863, 0], ["Be", "4a", -0.0002, 0.4167, 0.0014], ["Be", "4a", 0.002, 0.2543, 0.502], ["Se", "4a", 0.1047, 0.4183, 0.3682], ["Se", "4a", 0.1349, 0.2621, 0.8701], ["Se", "4a", 0.1394, 0.0951, 0.3934]], "relaxed_in": "r²SCAN", "starting_structure": "a calculated one from the Alexandria database"}, "values": {"host_band_gap_eV": 3.53, "stable_charges": [2, 1, 0, -1, -2], "transition_levels": [{"charges": "+2/+1", "above_valence_band_eV": 0.18, "below_conduction_band_eV": 3.35}, {"charges": "+1/0", "above_valence_band_eV": 0.74, "below_conduction_band_eV": 2.79}, {"charges": "0/-1", "above_valence_band_eV": 2.07, "below_conduction_band_eV": 1.46}, {"charges": "-1/-2", "above_valence_band_eV": 2.09, "below_conduction_band_eV": 1.45}]}, "ground_state": {"method": "r²SCAN", "program": "our DFT code", "energy_above_hull_meV_per_atom": 14, "magnetic_order": "none"}, "notes_on_the_results": {"notes": ["VASP then ran HSE06 on five of the defect's structures and on the perfect cell, with the atoms held. Those are the states that were stable in r²SCAN or might become so, and the hybrid hasn't tested any other charge. The valence-band top is the perfect cell's highest level, moved by r²SCAN's step from its k-point to the true top, and the gap of 3.5 eV is HSE06's by our DFT code.", "As the Fermi level rises through the gap, the defect's charge goes from +2 to +1, then 0, then −1, then −2. (+2/+1) lies 0.18 eV above the valence-band top and 3.35 eV below the conduction-band bottom. (+1/0) lies 0.74 eV above the valence-band top and 2.79 eV below the conduction-band bottom. (0/−1) lies 2.07 eV above the valence-band top and 1.46 eV below the conduction-band bottom. (−1/−2) lies 2.09 eV above the valence-band top and 1.45 eV below the conduction-band bottom.", "Counting from the valence-band top, the study from r²SCAN's energies, in the same gap, has (+2/+1) at 0.23 eV; (+1/0) at 0.84 eV; (0/−1) at 2.05 eV; (−1/−2) at 2.16 eV.", "At a charge of +2, it has 4 Se at 2.54 to 2.65 Å, where Zn had 4 Se at 2.43 Å. At a charge of +1, with one unpaired electron and 84% of the atoms' spin on two Se, it has 4 Se at 2.53 to 3.02 Å, where Zn had 4 Se at 2.43 Å, and lies 0.5 Å off the site. At a charge of 0, it has 3 Se at 2.54 Å, where Zn had 4 Se at 2.43 Å (of which 1 Se is now 3.28 Å away), and lies 0.8 Å off the site. At a charge of −1, with one unpaired electron and 72% of the atoms' spin on two Se, it has 1 Be at 2.20 Å and 2 Se at 2.43 to 2.60 Å, where Zn had 4 Se at 2.43 Å (of which 2 Se are now 2.93 to 3.22 Å away), and lies 0.9 Å off the site, and one Be atom has moved 0.8 Å towards the defect's site. At a charge of −2, it has 1 Be at 2.13 Å and 2 Se at 2.41 to 2.61 Å, where Zn had 4 Se at 2.43 Å (of which 2 Se are now 3.22 to 3.30 Å away), and lies 1.1 Å off the site, and one Be atom has moved 0.8 Å towards the defect's site.", "That near the valence-band top, and at so high a charge, (+2/+1) may not lie in the gap at all, given the error of the correction for the cell's size.", "The charge −1 is stable by only 0.01 eV, which is within this method's error, so it may not be stable at all. HSE06 often makes so wide a gap too narrow, by a few tenths of an eV or, in the widest, by over 2 eV, so levels may lie further from one edge or both than is given, and one just inside the true gap may be missed."]}, "run_times": {"this_property": ["Our DFT code, r²SCAN single point (12 atoms, 36 k-points): 9 s on 4 vCPUs (Intel Xeon 6975P-C).", "Our DFT code, HSE06 single point with band energies (12 atoms, 3×3×3 k-mesh, bands at 3 k-points): 64 s on 16 vCPUs (Intel Xeon Platinum 8488C).", "Our DFT code, r²SCAN single point with band energies (12 atoms, 100 k-points, bands at 4 k-points): 15 s on 4 vCPUs (AMD EPYC 9R14).", "Our DFT code, r²SCAN DFPT Γ-point phonons, permittivity and Born charges with their ground state (12 atoms, 36 k-points, further k-points of its own for the field's response): 31 s on 16 vCPUs (AMD EPYC).", "pydefect, finite-size charge corrections, 29 runs: 2 to 3 s each on 4 vCPUs, summing to 60 s.", "Its runs, timed or not, include those on the perfect crystal, and the semilocal search for the defect's structures."]}}